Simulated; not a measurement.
{"formula": "Cu2HgGeTeS3", "space_group": "Cm", "property": "Seebeck coefficient against doping and temperature", "of": {"carriers": "holes"}, "method": {"name": "Boltzmann equation at a constant relaxation time, on HSE06's bands with spin–orbit coupling, as our own script fitted them to its levels and r²SCAN's", "program": "The DFT code and BoltzTraP2 26.3.1", "known_error": "In our tests on 16 doped crystals with gaps under 1 eV in r²SCAN, it missed 66 measured coefficients by 20 μV/K in the median, and nine in ten by under 70."}, "notes": ["BoltzTraP2 interpolated the bands from 563 k-points that symmetry leaves distinct, and misses further points near the edges by about 2 meV.", "Each mass is that of one parabolic band with as many holes and the same conductivity or Seebeck coefficient. Those are of the holes alone, and count the undoped crystal's own among them.", "The values without an axis are for grains of all orientations side by side. In so low a symmetry the axes are the conductivity's principal ones, which are found anew at each doping and temperature.", "While one sign of carrier conducts, the coefficient depends on how the relaxation time changes with energy, and not on its length. The second set of values has scattering in proportion to the density of states, which in doped crystals missed measurements by more, nearly always falling short, and sometimes had the wrong sign.", "The highest power factor is sought among the dopings of 10¹⁷ to 10²¹ per cm³ that give the coefficient the carriers' own sign, and leave the Fermi level within 0.5 eV of the gap.", "Doping only moves the Fermi level in the static crystal's bands, which is crude at 10²¹ per cm³. Phonon drag and polarons are left out, and whether the crystal can be so doped or so heated isn't calculated.", "The remaining notes are on the crystal's structure and ground state.", "r²SCAN puts Cu's and Ag's filled d levels too high, so such a compound's gap is typically 0.6 to 1.1 eV too narrow, and can close."], "caution": "Some of these results are doubtful; see the notes after them.", "values": {"net_doping_per_cm3": [1e+18, 1e+19, 1e+20, 1e+21], "seebeck_coefficient_microvolt_per_K": {"300 K": [482, 295, 159, 58], "600 K": [640, 445, 262, 108], "900 K": [422, 510, 320, 146]}, "seebeck_coefficient_with_scattering_by_density_of_states_microvolt_per_K": {"300 K": [366, 180, 51, 32], "600 K": [496, 312, 142, 54], "900 K": [-413, 314, 211, 78]}, "seebeck_coefficient_by_axis_microvolt_per_K": {"best conducting": {"300 K": [493, 304, 166, 58], "600 K": [647, 451, 266, 107], "900 K": [513, 512, 320, 142]}, "second": {"300 K": [466, 282, 151, 55], "600 K": [629, 433, 252, 102], "900 K": [386, 499, 310, 138]}, "third": {"300 K": [483, 292, 150, 67], "600 K": [638, 443, 263, 127], "900 K": [213, 521, 339, 175]}}, "conductivity_over_relaxation_time_1e18_per_ohm_m_s": {"300 K": [0.048, 0.47, 4.1, 34], "600 K": [0.038, 0.38, 3.7, 31], "900 K": [0.044, 0.33, 3.2, 28]}, "conductivity_over_relaxation_time_by_axis_1e18_per_ohm_m_s": {"best conducting": {"300 K": [0.075, 0.74, 6.8, 60], "600 K": [0.065, 0.65, 6.3, 55], "900 K": [0.07, 0.57, 5.6, 49]}, "second": {"300 K": [0.048, 0.46, 3.8, 28], "600 K": [0.035, 0.34, 3.2, 26], "900 K": [0.039, 0.28, 2.7, 23]}, "third": {"300 K": [0.02, 0.2, 1.7, 13], "600 K": [0.016, 0.16, 1.5, 13], "900 K": [0.024, 0.14, 1.4, 13]}}, "undoped_seebeck_coefficient_microvolt_per_K": {"600 K": -427, "900 K": -292}, "undoped_seebeck_coefficient_with_scattering_by_density_of_states_microvolt_per_K": {"600 K": -661, "900 K": -430}, "undoped_seebeck_coefficient_by_axis_microvolt_per_K": {"best conducting": {"600 K": -275, "900 K": -190}, "second": {"600 K": -456, "900 K": -318}, "third": {"600 K": -598, "900 K": -407}}, "undoped_conductivity_over_relaxation_time_1e18_per_ohm_m_s": {"600 K": 0.0017, "900 K": 0.046}, "undoped_conductivity_over_relaxation_time_by_axis_1e18_per_ohm_m_s": {"best conducting": {"600 K": 0.0019, "900 K": 0.055}, "second": {"600 K": 0.0017, "900 K": 0.044}, "third": {"600 K": 0.0014, "900 K": 0.039}}, "undoped_carriers_of_each_sign_per_cm3": {"600 K": 8000000000000000.0, "900 K": 2.6e+17}, "fermi_level_below_the_valence_band_top_eV": {"300 K": [-0.07, -0.01, 0.08, 0.23], "600 K": [-0.22, -0.1, 0.03, 0.21], "900 K": [-0.41, -0.23, -0.05, 0.18]}, "conductivity_mass_in_electron_masses": {"300 K": [0.59, 0.6, 0.69, 0.84], "600 K": [0.73, 0.74, 0.77, 0.9], "900 K": [0.85, 0.85, 0.87, 0.99]}, "seebeck_mass_in_electron_masses": {"300 K": [0.92, 0.98, 1.4, 2.0], "600 K": [1.6, 1.6, 1.7, 2.0], "900 K": [1.8, 1.8, 1.9, 1.9]}, "highest_power_factor_over_relaxation_time_1e10_W_per_m_K2_s": {"300 K": 15, "600 K": 39, "900 K": 60}, "doping_at_that_power_factor_per_cm3": {"300 K": 4e+20, "600 K": 6e+20, "900 K": 9e+20}, "seebeck_coefficient_at_that_power_factor_microvolt_per_K": {"300 K": 101, "600 K": 142, "900 K": 156}, "gap_of_these_bands_eV": 0.8}, "structure": {"cell": {"a": 8.054, "b": 8.013, "c": 6.686, "beta": 125.65}, "sites": [["Cu", "4b", 0, 0.223, 0], ["Hg", "2a", 0.4894, 0, 0.4715], ["Ge", "2a", 0.9614, 0, 0.4617], ["Te", "2a", 0.3535, 0, 0.764], ["S", "2a", 0.8818, 0, 0.7364], ["S", "4b", 0.3461, 0.2755, 0.2049]], "relaxed_in": "r²SCAN", "starting_structure": "a calculated one from the Open Quantum Materials Database"}, "ground_state": {"method": "r²SCAN", "program": "dft", "energy_above_hull_meV_per_atom": 73, "magnetic_order": "none"}, "notes_on_the_results": {"notes": ["The bands are r²SCAN's, corrected by a fit to HSE06's own levels at 52 k-points. Near the edges the fit misses a point that is left out of it by about 12 meV, on average.", "The bands have a gap of 0.80 eV, against a gap of 0.18 eV in r²SCAN with spin–orbit coupling. HSE06 was made self-consistent on a thin k-mesh, which can widen a narrow gap by about 0.05 eV.", "Within 0.3 eV of their top, the valence bands have maxima at Γ (one valley). Near the valence band's top the fit misses one of HSE06's own levels by 50 meV, so a valley there may be only the fit's, and the holes' masses and coefficients may be well off.", "The undoped crystal's own electrons and holes change the coefficient by 10 μV/K or more up to 10¹⁸ per cm³ at 900 K, and the second set's often at heavier doping and lower temperature too. Those values hang on the gap, and on giving electrons and holes the same relaxation time.", "The undoped values hang on the gap, and the coefficient above all on the assumption that electrons and holes have the same relaxation time. At 600 K they hold only for a perfect crystal, since a real one's defects can outnumber so few carriers. At 300 K the gap is too wide for the sums to give them."]}, "run_times": {"this_property": ["r²SCAN+SOC single point with band energies, 8 runs (8 atoms, 5×5×5 k-mesh): from 9 s (bands at 11 k-points) to 75 s (bands at 134 k-points) on 16 vCPUs, summing to 5.8 min.", "Gaussian-process model of a hybrid's correction to the bands, 4 runs: 4 to 6 s each on 4 vCPUs (AMD EPYC), summing to 18 s.", "HSE06+SOC single point with band energies, 3 runs (8 atoms, 3×3×3 k-mesh, light settings): from 53 s (bands at 18 k-points) to 91 s (bands at 12 k-points) on 16 vCPUs, summing to 3.3 min.", "BoltzTraP2, band interpolation and Boltzmann transport (8 atoms, 10 bands, 563 irreducible k-points): 50 s on 4 vCPUs (AMD EPYC).", "BoltzTraP2, band interpolation and search for valleys (8 atoms, 10 bands, 563 irreducible k-points): 50 s on 4 vCPUs (AMD EPYC).", "Together these used 2.6 vCPU-hours."]}}